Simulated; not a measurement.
{"material": "amorphous SiO₂/largely crystalline HfO₂ with an oxide layer of Ga, at 10.9×10¹⁴ cations/cm²", "family": "thinner and thicker dipole layers between amorphous silica and largely crystalline hafnia", "design": {"dopant": "Ga", "codopant": null, "share": 50, "cations": 12}, "added_cations_1e14_per_cm2": {"Ga": 10.88}, "method": "Learned potentials made this structure. NEP89 quenched the two films, and PET-MAD relaxed them, and then, with every mass set to 25 u, melted the middle of the stack at 5000 K, held it at 3200 K for 4.5 ps, cooled it to 1400 K in 9 ps and then to 100 K, and relaxed it. r²SCAN at 500 eV (PAW, Γ point, dipole correction) then relaxed it for up to 12 steps, towards 0.12 eV/Å. Atoms tagged 0 stayed where the potentials put them, and those tagged 2 moved as one body. The undoped stacks' and crystalline oxides' values were calculated beforehand in the DFT code, with the same PAW files. A threshold shift is the vacuum step of a blank, which is the same stack with a layer of HfO₂, less this stack's. The blank's layer has as many cations as this one. What HSE06 adds to the blank is taken from a blank with eight. No cell was tested for whether bonds still join the silica to the hafnia.", "check_against_measurements": "At this dose the method failed its check. With La, Al and Y, mean shifts from the blank were 0.37 V off, where predicting no shift gives 0.29, though the three came out in the measured order. From the stack with no layer, which wasn't the check's zero, they were 0.20 V off. The measured values were interpolated or scaled from other doses, and the other elements and quantities are unchecked at this one. No measured shift was compared for Ga.", "limits": "There is no silicon channel, gate metal or fixed charge, and the layer was put at the interface by hand. The potentials have no explicit long-range electrostatics. PET-MAD's energies favour large dipoles more than r²SCAN's do, so it probably exaggerates differences between layers. The slab's free faces can set its gap. The melt's height is fixed by an assumed volume for each oxide, which the added thickness mostly repeats.", "note": "This is one small glass. Its step scatters from glass to glass by 0.6 to 1.2 V, depending on the layer, so only the mean of many is a prediction. A state's shares are as the DFT code divides it among the atoms, and another division would give other shares.", "zero_of_the_shifts": "The blank only adds HfO₂ to HfO₂, which should shift nothing, yet its vacuum step lies 0.41 ± 0.05 V from that of the stack with no layer, for an unknown cause. So the zero of these shifts is unsure by about that much, and those from the blank were mostly more negative than the measured ones.", "threshold_shift_of_all_cells_V": {"mean": 0.132, "standard_error": 0.076, "cells": 128, "mean_from_the_stack_with_no_layer": 0.542}, "r2SCAN": {"vacuum_step_hafnia_less_silica_eV": -0.082, "slab_gap_eV": 2.983, "highest_filled_state_shares": {"O": 0.95, "Si": 0.0, "Hf": 0.01, "Ga": 0.04}, "lowest_empty_state_shares": {"O": 0.54, "Si": 0.42, "Hf": 0.0, "Ga": 0.04}, "threshold_shift_V": -1.666, "largest_force_left_eV_per_angstrom": 0.093, "dopants": {"Ga": {"effective_coordination_number": 4.45, "oxygen_bond_angstrom": 1.903, "share_of_its_oxygens_on_Si": 0.34, "share_of_its_oxygens_on_Hf": 0.63}}, "Si_O_Si_bridges": 40, "oxygens_on_one_Si": 15, "O_O_bonds": 0}, "structure_from_the_learned_potentials": {"cell_angstrom": [10.5, 10.5, 30.0], "elements": "O Si O O O Si Si Si Si O O Si O O O O Si O O O O O O Si O Si O O O O O Si O O O O Si O O Si O O Si O Si Si O O O Si Si Si Si O Si Si O Si O O O Si Si O O O O O O O O O O Hf O O O Hf Hf Hf O O O Hf O O O O Hf Hf Hf Hf O Hf Hf O O O O O Hf Hf O O O Hf Hf Hf O O O O O O O Hf O O O O O O O Hf O O Hf Hf Hf O O Hf O O O O Hf O O O O O O Hf Ga O Ga O O O O Ga Ga O Ga O Ga Ga O O O Ga Ga O O O Ga Ga O O O O O Ga", "tags": "100111011111110000011000110101110111101010111000010100011101000001110001222211122121211111112122112221212221222211121112211212122111221122112212111111111111111111111111111111", "positions_angstrom": [[5.013, 0.738, 11.505], [4.524, 10.298, 6.059], [1.972, 4.996, 6.605], [3.156, 10.353, 10.018], [2.123, 4.396, 10.997], [1.352, 9.123, 15.696], [3.104, 3.962, 7.175], [9.237, 5.884, 14.226], [5.814, 0.834, 12.907], [10.336, 7.561, 11.076], [0.246, 6.261, 14.899], [1.759, 6.796, 14.342], [0.993, 3.438, 13.163], [7.223, 4.795, 11.008], [4.598, 0.019, 7.697], [3.506, 0.895, 5.396], [0.924, 6.164, 7.07], [7.426, 4.479, 6.452], [9.435, 8.549, 8.769], [9.282, 4.607, 13.195], [7.29, 1.242, 12.309], [1.912, 10.171, 7.001], [0.801, 6.593, 8.64], [9.848, 1.529, 6.403], [8.248, 5.361, 15.412], [6.412, 7.78, 10.328], [3.828, 8.836, 5.835], [9.596, 2.184, 11.805], [4.62, 3.964, 6.508], [1.847, 6.05, 12.912], [4.673, 4.542, 10.992], [10.375, 7.53, 9.532], [3.237, 8.404, 8.354], [3.509, 2.372, 10.065], [5.82, 9.957, 13.723], [6.085, 8.131, 16.336], [3.511, 1.071, 11.037], [7.57, 10.186, 7.652], [7.731, 0.147, 15.703], [2.565, 8.672, 6.879], [9.266, 10.166, 12.721], [9.697, 3.078, 6.81], [9.916, 3.112, 13.106], [7.62, 8.57, 11.016], [5.854, 5.301, 11.784], [2.15, 1.126, 6.279], [9.974, 0.565, 7.717], [9.91, 5.659, 6.686], [6.497, 2.114, 7.039], [3.441, 3.977, 10.15], [7.138, 0.727, 6.469], [8.695, 0.831, 11.624], [8.919, 4.444, 7.158], [8.658, 4.427, 8.777], [4.135, 9.626, 8.982], [7.269, 5.054, 9.425], [5.427, 8.866, 9.627], [2.122, 4.49, 12.614], [6.092, 4.233, 8.654], [2.557, 1.193, 12.314], [2.488, 2.455, 7.175], [8.942, 10.105, 8.535], [6.124, 3.7, 7.111], [1.508, 7.546, 6.396], [8.492, 1.073, 5.624], [5.634, 6.88, 11.433], [8.81, 0.294, 10.06], [7.069, 6.678, 9.23], [3.309, 4.565, 8.641], [6.03, 0.002, 5.523], [0.724, 1.404, 5.546], [3.398, 3.919, 13.424], [3.61, 2.778, 22.786], [5.36, 3.895, 23.067], [0.113, 5.305, 22.586], [5.353, 5.266, 24.536], [2.013, 4.18, 20.806], [7.057, 0.218, 20.378], [7.157, 5.473, 20.452], [7.113, 1.312, 24.177], [7.11, 0.055, 22.595], [5.403, 1.455, 20.9], [1.859, 0.015, 24.549], [5.412, 2.911, 19.447], [7.107, 8.029, 22.778], [5.18, 9.431, 20.667], [1.873, 9.374, 20.895], [10.467, 4.222, 16.284], [1.826, 8.2, 19.059], [3.558, 0.335, 20.423], [0.129, 5.443, 20.456], [3.827, 5.806, 17.035], [3.598, 5.306, 22.586], [5.369, 3.966, 14.912], [8.864, 3.893, 23.07], [8.857, 5.268, 24.537], [1.626, 1.386, 20.488], [4.203, 4.597, 18.809], [8.865, 0.016, 24.547], [5.36, 0.016, 24.55], [5.358, 9.146, 23.077], [3.72, 5.677, 20.455], [3.607, 0.054, 22.593], [3.835, 1.783, 18.956], [0.112, 2.778, 22.788], [3.604, 6.557, 24.171], [1.86, 3.896, 23.074], [0.01, 0.109, 20.52], [0.112, 0.056, 22.589], [0.106, 8.03, 22.781], [5.364, 2.458, 24.597], [1.852, 7.709, 24.601], [3.007, 6.468, 15.278], [1.965, 6.716, 20.517], [5.072, 2.006, 13.82], [3.611, 1.309, 24.177], [8.849, 4.212, 21.006], [6.933, 6.708, 18.675], [3.848, 7.266, 18.694], [1.863, 2.458, 24.604], [5.358, 7.706, 24.599], [8.845, 6.682, 20.528], [6.91, 2.974, 15.731], [7.105, 6.559, 24.166], [0.001, 9.317, 18.983], [7.103, 5.304, 22.581], [3.258, 0.887, 17.085], [8.858, 9.146, 23.073], [0.112, 1.307, 24.177], [8.928, 1.373, 20.158], [1.493, 8.376, 14.231], [8.841, 7.99, 18.995], [7.114, 2.779, 22.783], [8.854, 7.708, 24.598], [8.807, 9.438, 20.974], [10.491, 3.847, 19.191], [1.856, 9.146, 23.074], [3.606, 8.029, 22.787], [2.987, 9.928, 18.643], [5.373, 4.194, 21.014], [1.857, 5.266, 24.548], [8.861, 2.459, 24.604], [7.126, 9.193, 19.017], [0.106, 6.56, 24.171], [8.963, 8.348, 12.19], [1.253, 7.988, 16.911], [8.784, 3.503, 15.967], [7.199, 3.962, 19.073], [5.229, 0.647, 16.518], [5.972, 4.993, 13.329], [6.634, 1.399, 18.717], [1.742, 3.539, 16.436], [6.046, 9.704, 15.515], [8.737, 2.307, 17.392], [0.226, 6.17, 16.965], [8.96, 7.159, 17.116], [9.255, 0.358, 14.71], [5.592, 8.006, 19.357], [8.715, 7.23, 13.544], [0.185, 6.726, 18.846], [5.453, 6.715, 20.755], [3.104, 2.082, 13.795], [7.161, 6.667, 16.656], [5.718, 5.483, 16.276], [9.416, 2.254, 14.433], [1.891, 5.261, 17.398], [7.048, 1.455, 16.892], [1.629, 2.914, 19.46], [2.32, 1.946, 15.407], [3.762, 3.894, 16.163], [2.736, 9.872, 15.966], [0.074, 10.088, 15.603], [1.737, 2.253, 17.765], [8.824, 2.963, 19.17]]}, "structure_after_r2SCAN": {"cell_angstrom": [10.5, 10.5, 30.0], "elements": "O Si O O O Si Si Si Si O O Si O O O O Si O O O O O O Si O Si O O O O O Si O O O O Si O O Si O O Si O Si Si O O O Si Si Si Si O Si Si O Si O O O Si Si O O O O O O O O O O Hf O O O Hf Hf Hf O O O Hf O O O O Hf Hf Hf Hf O Hf Hf O O O O O Hf Hf O O O Hf Hf Hf O O O O O O O Hf O O O O O O O Hf O O Hf Hf Hf O O Hf O O O O Hf O O O O O O Hf Ga O Ga O O O O Ga Ga O Ga O Ga Ga O O O Ga Ga O O O Ga Ga O O O O O Ga", "tags": "100111011111110000011000110101110111101010111000010100011101000001110001222211122121211111112122112221212221222211121112211212122111221122112212111111111111111111111111111111", "positions_angstrom": [[5.009, 0.541, 11.455], [4.524, 10.298, 6.059], [1.972, 4.996, 6.605], [3.113, 10.396, 9.927], [2.094, 4.128, 10.928], [1.406, 8.968, 15.523], [3.104, 3.962, 7.175], [9.219, 5.758, 14.108], [5.843, 0.688, 12.83], [10.346, 7.556, 11.073], [0.238, 6.13, 14.736], [1.766, 6.634, 14.185], [0.998, 3.331, 13.17], [7.183, 4.776, 10.998], [4.598, 0.019, 7.697], [3.506, 0.895, 5.396], [0.924, 6.164, 7.07], [7.426, 4.479, 6.452], [9.435, 8.549, 8.769], [9.28, 4.498, 13.06], [7.285, 1.193, 12.227], [1.912, 10.171, 7.001], [0.801, 6.593, 8.64], [9.848, 1.529, 6.403], [8.236, 5.21, 15.284], [6.425, 7.793, 10.328], [3.828, 8.836, 5.835], [9.629, 2.102, 11.74], [4.62, 3.964, 6.508], [1.86, 5.896, 12.751], [4.594, 4.727, 10.963], [10.378, 7.534, 9.532], [3.237, 8.404, 8.354], [3.801, 2.371, 10.033], [5.932, 9.802, 13.61], [6.071, 7.951, 16.177], [3.569, 1.054, 10.962], [7.57, 10.186, 7.652], [7.776, -0.022, 15.614], [2.565, 8.672, 6.879], [9.266, 10.104, 12.682], [9.697, 3.078, 6.81], [9.928, 3.012, 13.05], [7.651, 8.597, 10.96], [5.841, 5.337, 11.783], [2.15, 1.126, 6.279], [9.974, 0.565, 7.717], [9.91, 5.659, 6.686], [6.497, 2.114, 7.039], [3.487, 3.947, 10.126], [7.138, 0.727, 6.469], [8.704, 0.772, 11.592], [8.919, 4.444, 7.158], [8.658, 4.427, 8.777], [4.135, 9.626, 8.982], [7.265, 5.053, 9.424], [5.416, 8.85, 9.617], [2.127, 4.323, 12.537], [6.092, 4.233, 8.654], [2.547, 1.194, 12.171], [2.488, 2.455, 7.175], [8.942, 10.105, 8.535], [6.124, 3.7, 7.111], [1.508, 7.546, 6.396], [8.492, 1.073, 5.624], [5.71, 6.934, 11.494], [8.818, 0.282, 10.03], [7.06, 6.675, 9.234], [3.309, 4.565, 8.641], [6.03, 0.002, 5.523], [0.724, 1.404, 5.546], [3.429, 3.777, 13.319], [3.6, 2.594, 22.591], [5.351, 3.711, 22.872], [0.104, 5.121, 22.39], [5.344, 5.082, 24.341], [2.009, 4.0, 20.635], [7.051, 0.04, 20.2], [7.141, 5.301, 20.266], [7.103, 1.128, 23.981], [7.101, -0.129, 22.4], [5.39, 1.282, 20.731], [1.85, -0.169, 24.353], [5.401, 2.735, 19.274], [7.098, 7.845, 22.582], [5.168, 9.253, 20.47], [1.867, 9.196, 20.699], [10.455, 4.086, 16.129], [1.825, 8.043, 18.872], [3.553, 0.162, 20.242], [0.137, 5.282, 20.272], [3.821, 5.638, 16.902], [3.589, 5.122, 22.39], [5.365, 3.811, 14.815], [8.854, 3.709, 22.875], [8.847, 5.084, 24.342], [1.624, 1.21, 20.306], [4.183, 4.426, 18.65], [8.856, -0.168, 24.352], [5.351, -0.168, 24.355], [5.348, 8.962, 22.882], [3.716, 5.508, 20.295], [3.598, -0.13, 22.398], [3.836, 1.606, 18.771], [0.103, 2.594, 22.592], [3.594, 6.373, 23.976], [1.851, 3.712, 22.878], [0.007, -0.062, 20.334], [0.102, -0.128, 22.394], [0.097, 7.846, 22.585], [5.354, 2.274, 24.401], [1.843, 7.525, 24.405], [3.004, 6.262, 15.113], [1.96, 6.537, 20.321], [5.071, 1.843, 13.726], [3.602, 1.125, 23.981], [8.831, 4.005, 20.795], [6.933, 6.533, 18.501], [3.847, 7.102, 18.502], [1.854, 2.274, 24.409], [5.349, 7.522, 24.403], [8.843, 6.487, 20.344], [6.914, 2.815, 15.609], [7.096, 6.375, 23.971], [0.002, 9.151, 18.795], [7.094, 5.12, 22.386], [3.271, 0.729, 16.911], [8.849, 8.962, 22.878], [0.103, 1.123, 23.982], [8.922, 1.193, 19.997], [1.523, 8.216, 14.058], [8.849, 7.832, 18.844], [7.105, 2.595, 22.588], [8.844, 7.524, 24.402], [8.81, 9.241, 20.769], [10.498, 3.688, 19.013], [1.847, 8.962, 22.879], [3.596, 7.845, 22.591], [2.98, 9.761, 18.451], [5.362, 4.021, 20.825], [1.848, 5.082, 24.352], [8.852, 2.275, 24.408], [7.124, 9.022, 18.836], [0.097, 6.376, 23.975], [8.948, 8.294, 12.171], [1.293, 7.834, 16.732], [8.774, 3.363, 15.87], [7.175, 3.79, 18.885], [5.25, 0.489, 16.362], [5.957, 4.937, 13.299], [6.629, 1.215, 18.561], [1.72, 3.381, 16.307], [6.089, 9.546, 15.408], [8.75, 2.155, 17.274], [0.222, 6.013, 16.807], [8.967, 7.024, 16.942], [9.291, 0.245, 14.638], [5.592, 7.837, 19.17], [8.658, 7.103, 13.448], [0.176, 6.563, 18.666], [5.445, 6.548, 20.573], [3.121, 1.953, 13.707], [7.163, 6.508, 16.508], [5.709, 5.314, 16.16], [9.408, 2.136, 14.348], [1.889, 5.098, 17.238], [7.07, 1.303, 16.763], [1.618, 2.744, 19.294], [2.283, 1.778, 15.27], [3.77, 3.683, 16.048], [2.798, 9.714, 15.758], [0.14, 9.949, 15.447], [1.73, 2.078, 17.611], [8.818, 2.815, 19.06]]}, "run_times": ["melt and quench of 2 cells with the learned potential PET-MAD, 64 runs (174 atoms): 2,351 to 6,699 s each on 4 vCPUs (AMD EPYC, Intel Xeon).", "r²SCAN relaxation, 128 runs (174 atoms): 99 to 1,350 s each on 16 vCPUs (AMD EPYC, Intel Xeon).", "HSE06 single point, 4 runs (174 atoms): 418 to 975 s each on 16 vCPUs (AMD EPYC, Intel Xeon)."]}